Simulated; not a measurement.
{"formula": "Na3LiNp3Se8", "space_group": "R-3m", "property": "magnetic ground state among collinear orders", "method": {"name": "r²SCAN+rVV10", "program": "dft", "known_error": "On compounds of Ce, Yb and the actinides in our tests, it told rightly whether a magnet has a net moment or is an antiferromagnet in 29 of 41, and gave moments to 30 of 43 that have no magnetic order."}, "notes": ["The moments are spins alone, and a site's is that within a sphere whose radius is about 0.4 of its atom's shortest bond.", "A label such as Se2 counts that element's sites, in the structure's order.", "The values with spin–orbit coupling rest on a further run, with no atom moved and the spins started along c. All the others leave it out. A small change in an actinide's spin doesn't show that the coupling matters little.", "A partly filled 5f shell has several states in r²SCAN, and a calculation can end in one that is up to 0.1 eV per atom above the lowest, with another gap and another ranking of the magnetic orders.", "The moments on neptunium are the spins alone, without the orbital moment, which opposes the spin and is usually as large or larger. The real moments on neptunium, and their order, may be quite different, or they may vanish.", "The fillings of the 5f orbitals in these states weren't compared, so some of the difference between them may not be a coupling of the spins.", "r²SCAN puts the filled 5f levels of neptunium too high and the empty ones too low, so the real gap may be much wider than r²SCAN's."], "caution": "Some of these results are doubtful; see the notes after them.", "values": {"magnetic_order": "antiferromagnetic", "kind_of_order_is_decided_in_this_method": true, "net_moment_μB_per_formula_unit": 0.0, "site_moments_μB": {"Np": [3.05, -3.05], "Se2": [0.09, -0.09, 0.0]}, "with_spin_orbit": {"sizes_of_spin_moments_μB": {"Np": 2.87}}, "without_it_on_the_same_k_points": {"sizes_of_spin_moments_μB": {"Np": 3.05}}, "list_of_orders": [{"order": "the ground state's order (spins opposed in 2/3 of the Np–Np pairs at 4.11 Å, 1/3 at 7.12 Å and 1/3 at 7.18 Å)", "energy_meV_per_magnetic_atom": -45}, {"order": "spins opposed in 2/3 of the Np–Np pairs at 4.11 Å, 2/3 at 7.12 Å and 2/3 at 7.18 Å", "energy_meV_per_magnetic_atom": -43}, {"order": "spins opposed in 2/3 of the Np–Np pairs at 4.11 Å, 2/3 at 7.12 Å and 1/3 at 7.18 Å", "energy_meV_per_magnetic_atom": -18.4}, {"order": "spins opposed in none of the Np–Np pairs at 4.11 Å, none at 7.12 Å and all at 7.18 Å", "energy_meV_per_magnetic_atom": -0.3}, {"order": "parallel spins", "energy_meV_per_magnetic_atom": 0}]}, "structure": {"cell": {"a": 8.222, "c": 20.329}, "sites": [["Na", "9d", 0.5, 0, 0.5], ["Li", "3a", 0, 0, 0], ["Np", "9e", 0.5, 0, 0], ["Se", "6c", 0, 0, 0.2524], ["Se", "18h", 0.1628, 0.8372, 0.5917]], "relaxed_in": "r²SCAN+rVV10", "starting_structure": "a calculated one from the Alexandria database"}, "ground_state": {"method": "r²SCAN+rVV10", "program": "dft", "energy_above_hull_meV_per_atom": 61}, "notes_on_the_results": {"notes": ["By their coarse meshes of k-points, the list's energies can be several meV off.", "Spins are opposed in 2/3 of the Np–Np pairs at 4.11 Å. The spins form (110) layers 2.1 Å apart, two up and two down.", "This is the lowest state found from five collinear starts. The list's distances and energies, per Np, are from rougher runs with fewer k-points, on the structure relaxed from parallel spins. With the full k-points, and relaxed only where that promised a gain, this state lies 46 meV per Np below parallel spins. Relaxing this order promised next to no gain, so its structure is the one to which the parallel start relaxed."]}}